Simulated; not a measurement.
{"formula": "CrMn2CoN", "space_group": "P4/mmm", "property": "Bader charges", "method": {"name": "r²SCAN, with Bader's analysis of the density", "program": "our DFT code", "known_error": "In our tests on over 100 crystals, our DFT code's and VASP's mean charges of an element differed by 0.01 e in the median, and by about 0.3 e at most, in perchlorates, where our DFT code's match a calculation with all the electrons."}, "notes": ["A Bader charge is not an oxidation state: in a salt it's usually smaller, and in an alloy it also counts how the atoms share the space.", "Our own script averages the atoms' charges, and gives any maximum of the density on a bond between two like atoms of a non-metal or metalloid to those atoms.", "The remaining notes are on the crystal's structure and ground state.", "r²SCAN can give a metal moments that are too large, or that the real one lacks, and can choose the wrong order.", "r²SCAN's large moments on Mn made several metals' volumes over 5% too large in our tests."], "caution": "Some of these results are doubtful; see the notes after them.", "values": {"mean_charges_e": null}, "structure": {"cell": {"a": 3.951, "c": 3.882}, "sites": [["Cr", "1a", 0, 0, 0], ["Mn", "2e", 0, 0.5, 0.5], ["Co", "1c", 0.5, 0.5, 0], ["N", "1b", 0, 0, 0.5]], "relaxed_in": "r²SCAN", "starting_structure": "a calculated one from the Alexandria database"}, "ground_state": {"method": "r²SCAN", "program": "our DFT code", "energy_above_hull_meV_per_atom": 223, "magnetic_order": "ferrimagnetic"}, "notes_on_the_results": {"notes": ["A run for this analysis departs from the ground state's: a moment differs by 0.17 μB. So one of the two isn't converged, or they are in different states. For that reason its figures, which follow, don't count as the crystal's values.", "Bader charges, in e, as each element's mean: Cr +0.83, Mn +0.70, Co −0.56 and N −1.68.", "The atoms' regions have mean volumes, in Å³, of: Cr 11.4, Mn 11.7, Co 16.4 and N 9.4."]}, "run_times": {"this_property": ["Our DFT code, r²SCAN single point with Bader charges (5 atoms, 1,458 k-points, spin-polarised): 1.7 min on 4 vCPUs (Intel Xeon)."]}}